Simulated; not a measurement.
{"formula": "NiGe2", "space_group": "Cmce", "property": "surface energy and work function", "of": {"face": "(1 1 0)", "termination": "Ge, with Ni at 0.20 Å beneath it as cut"}, "method": {"name": "r²SCAN on a slab", "program": "dft", "known_error": "In our r²SCAN tests, work functions were 0.2 eV too low on average and up to 0.7 (37 faces of 16 crystals), and five elements' mean surface energies within 21% of measurement; compounds' are untested."}, "notes": ["The slab has no spin, so any moment that Ni would take up at the face is left out.", "The surface stress is rough: in our test on one face of a metal, it went from 0.8 to 1.9 N/m with the mesh and the thickness.", "The cut breaks 22.8 Ni–Ge (2.48 to 2.51 Å) and 5.7 Ge–Ge (2.80 Å) bonds per nm², for the two new faces together.", "The slab is bare and stoichiometric. A learned potential (PET-OMat) chose its cut and starting positions, from which r²SCAN relaxed it. A reconstruction may have been missed, and no other thickness was tried.", "The remaining notes are on the crystal's structure and ground state.", "A real form can lie above another if it is made at high pressure or temperature. DFT can also misrank two forms, as r²SCAN puts rutile above anatase, and hcp Co above bcc."], "values": {"surface_energy_J_per_m2": 0.83, "work_function_eV": 4.69, "tensile_surface_stress_averaged_over_directions_N_per_m": 2.3, "outer_atoms_move_out_from_slab_middle_A": {"Ge": 0.06}}, "structure": {"cell": {"a": 10.806, "b": 5.74, "c": 5.731}, "sites": [["Ni", "8d", 0.1156, 0, 0], ["Ge", "8e", 0.25, 0.2445, 0.25], ["Ge", "8f", 0, 0.1546, 0.3434]], "relaxed_in": "r²SCAN", "starting_structure": "a calculated one from the Materials Project", "slab": {"atoms": 36, "thickness_A": 15.2, "surface_cell": {"a": 5.73, "b": 6.12, "gamma": 90.0}}}, "ground_state": {"method": "r²SCAN", "program": "dft", "energy_above_hull_meV_per_atom": 89, "magnetic_order": "none"}, "notes_on_the_results": {"notes": ["The remaining notes are on the crystal's structure and ground state.", "Another structure of this formula, one built by analogy with a form of NiSi₂, in space group Fm-3m, lies 26 meV per atom below the crystal."]}, "run_times": {"this_property": ["The learned potential PET-OMat, first guess at the structure, which DFT may not use (12 atoms): 8 s on 4 vCPUs (Intel Xeon).", "The learned potential PET-OMat, screening and relaxations of candidate slabs, 4 runs (at most 112 atoms): from 56 s (1 face) to 4.8 min (14 faces) on 16 vCPUs (AMD EPYC), summing to 7.8 min.", "r²SCAN relaxation in a fixed cell, 6 runs (cell with vacuum): from 29 s (24 atoms, 49 k-points, 4 steps) to 2.1 min (48 atoms, 28 k-points, 6 steps) on 16 vCPUs (AMD EPYC), summing to 5.9 min.", "r²SCAN single point, 10 runs: from 18 s (12 atoms, 1,200 k-points) to 1.8 min (48 atoms, 50 k-points, cell with vacuum) on 16 vCPUs (AMD EPYC), summing to 8.0 min.", "Together these used 5.8 vCPU-hours.", "These runs were for 6 cuts of its faces together."]}}